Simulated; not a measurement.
{"series": "Core levels after adsorption of Hf(OiPr)4 on hydroxylated amorphous oxides", "what_changes": "the oxide", "about": "These values are gathered from the members' own records, and the series may have further members that aren't given here. A pair of members is compared in the methods that have both. The methods disagree on it if two put it in opposite orders, each by more than any stated margin, and it's otherwise too close to tell if one is within that margin. Signs are counted likewise. A percentage is null where the mean size is within the margin. Agreement between methods doesn't show that they're right.", "quantities": [{"quantity": "Hf 4f7/2 binding energy from the clean face's vacuum level, in eV", "methods_and_checks": ["Plane-wave PAW DFT in VASP 6.6.1, as the difference of total energies with and without a core hole, corrected on a surface for the hole's periodic images. Each functional takes the same structure, which r²SCAN+rVV10 in our DFT code relaxed, mostly from a learned potential's proposal. Each element's binding energies are tied to one measured line, so the functionals' agreement on their size shows little, and it's their changes between members that test them. The runs have a frozen core, and on our test molecules r²SCAN's 2p shifts of Al, Si, P and S were on average 6 to 7% larger than all-electron PySCF's, by up to 0.6 eV, and some metals' were off by as large a share or more. A small shift whose initial- and final-state parts nearly cancel can be off by a larger one. A member with unlike atoms of an element gives the sort that its note names. Unless the quantity names an element, that atom can be of another element from one member to the next, as the one that binds comes first. Outside metals each face has its own zero, its vacuum level, so a change of binding energy between faces includes that of their potentials, and spectra wouldn't show it as it stands. Members can differ in their site and coverage, and their own records have the known errors."], "members": [{"member": "amorphous Al₂O₃ with 7.2 OH per nm²", "note": "4f7/2 of Hf in Hf(OiPr)4, bonded to 4 O, and to 3 O of the surface; its sort is unchecked against measurements", "r²SCAN": 21.25, "HSE06": 21.29, "PBEsol": 20.85}, {"member": "amorphous SiO₂ with 4.1 OH per nm²", "note": "4f7/2 of Hf in Hf(OiPr)4, bonded to 4 O, and to O of the surface; its sort is unchecked against measurements", "r²SCAN": 21.39, "HSE06": 21.41, "PBEsol": 21.05}], "agreement": {"margin": 0.1, "all methods": {"on_each_member's_sign": {"agree": 2, "disagree": 0}, "on_each_pair's_order": {"agree": 1, "disagree": 0}}, "HSE06 against r²SCAN": {"on_each_member's_sign": {"agree": 2, "disagree": 0}, "on_each_pair's_order": {"agree": 1, "disagree": 0}, "mean_difference": 0.03, "mean_absolute_difference_as_percent_of_the_mean_size": 0.1, "mean_absolute_difference_in_changes_between_members_as_percent_of_their_mean_size": 14.3}, "PBEsol against r²SCAN": {"on_each_member's_sign": {"agree": 2, "disagree": 0}, "on_each_pair's_order": {"agree": 1, "disagree": 0}, "mean_difference": -0.37, "mean_absolute_difference_as_percent_of_the_mean_size": 1.7, "mean_absolute_difference_in_changes_between_members_as_percent_of_their_mean_size": 42.9}}}, {"quantity": "shift from free Hf(OiPr)4's Hf bonded to 4 O, in eV", "methods_and_checks": ["Plane-wave PAW DFT in VASP 6.6.1, as the difference of total energies with and without a core hole, corrected on a surface for the hole's periodic images. Each functional takes the same structure, which r²SCAN+rVV10 in our DFT code relaxed, mostly from a learned potential's proposal. Each element's binding energies are tied to one measured line, so the functionals' agreement on their size shows little, and it's their changes between members that test them. The runs have a frozen core, and on our test molecules r²SCAN's 2p shifts of Al, Si, P and S were on average 6 to 7% larger than all-electron PySCF's, by up to 0.6 eV, and some metals' were off by as large a share or more. A small shift whose initial- and final-state parts nearly cancel can be off by a larger one. A member with unlike atoms of an element gives the sort that its note names. Unless the quantity names an element, that atom can be of another element from one member to the next, as the one that binds comes first. Outside metals each face has its own zero, its vacuum level, so a change of binding energy between faces includes that of their potentials, and spectra wouldn't show it as it stands. Members can differ in their site and coverage, and their own records have the known errors."], "members": [{"member": "amorphous Al₂O₃ with 7.2 OH per nm²", "note": "4f7/2 of Hf in Hf(OiPr)4, bonded to 4 O, and to 3 O of the surface; counted from free Hf(OiPr)4's Hf bonded to 4 O; its sort is unchecked against measurements", "r²SCAN": 0.04, "HSE06": 0.06, "PBEsol": -0.05}, {"member": "amorphous SiO₂ with 4.1 OH per nm²", "note": "4f7/2 of Hf in Hf(OiPr)4, bonded to 4 O, and to O of the surface; counted from free Hf(OiPr)4's Hf bonded to 4 O; its sort is unchecked against measurements", "r²SCAN": 0.18, "HSE06": 0.18, "PBEsol": 0.15}], "agreement": {"margin": 0.1, "all methods": {"on_each_member's_sign": {"agree": 1, "disagree": 0, "too_close_to_tell": 1}, "on_each_pair's_order": {"agree": 1, "disagree": 0}}, "HSE06 against r²SCAN": {"on_each_member's_sign": {"agree": 1, "disagree": 0, "too_close_to_tell": 1}, "on_each_pair's_order": {"agree": 1, "disagree": 0}, "mean_difference": 0.01, "mean_absolute_difference_as_percent_of_the_mean_size": 9.1, "mean_absolute_difference_in_changes_between_members_as_percent_of_their_mean_size": 14.3}, "PBEsol against r²SCAN": {"on_each_member's_sign": {"agree": 1, "disagree": 0, "too_close_to_tell": 1}, "on_each_pair's_order": {"agree": 1, "disagree": 0}, "mean_difference": -0.06, "mean_absolute_difference_as_percent_of_the_mean_size": 54.5, "mean_absolute_difference_in_changes_between_members_as_percent_of_their_mean_size": 42.9}}}, {"quantity": "O 1s binding energy from the clean face's vacuum level, in eV", "methods_and_checks": ["Plane-wave PAW DFT in VASP 6.6.1, as the difference of total energies with and without a core hole, corrected on a surface for the hole's periodic images. Each functional takes the same structure, which r²SCAN+rVV10 in our DFT code relaxed, mostly from a learned potential's proposal. Each element's binding energies are tied to one measured line, so the functionals' agreement on their size shows little, and it's their changes between members that test them. The runs have a frozen core, and on our test molecules r²SCAN's 2p shifts of Al, Si, P and S were on average 6 to 7% larger than all-electron PySCF's, by up to 0.6 eV, and some metals' were off by as large a share or more. A small shift whose initial- and final-state parts nearly cancel can be off by a larger one. A member with unlike atoms of an element gives the sort that its note names. Unless the quantity names an element, that atom can be of another element from one member to the next, as the one that binds comes first. Outside metals each face has its own zero, its vacuum level, so a change of binding energy between faces includes that of their potentials, and spectra wouldn't show it as it stands. Members can differ in their site and coverage, and their own records have the known errors."], "members": [{"member": "amorphous Al₂O₃ with 7.2 OH per nm²", "note": "1s of O in Hf(OiPr)4, bonded to C and Hf, and to Al of the surface; its sort is unchecked against measurements", "r²SCAN": 536.28, "HSE06": 536.28, "PBEsol": 536.35}, {"member": "amorphous SiO₂ with 4.1 OH per nm²", "note": "1s of O in Hf(OiPr)4, bonded to C and Hf; its sort is unchecked against measurements", "r²SCAN": 536.34, "HSE06": 536.32, "PBEsol": 536.48}], "agreement": {"margin": 0.1, "all methods": {"on_each_member's_sign": {"agree": 2, "disagree": 0}, "on_each_pair's_order": {"agree": 0, "disagree": 0, "too_close_to_tell": 1}}, "HSE06 against r²SCAN": {"on_each_member's_sign": {"agree": 2, "disagree": 0}, "on_each_pair's_order": {"agree": 0, "disagree": 0, "too_close_to_tell": 1}, "mean_difference": -0.01, "mean_absolute_difference_as_percent_of_the_mean_size": 0.0, "mean_absolute_difference_in_changes_between_members_as_percent_of_their_mean_size": null}, "PBEsol against r²SCAN": {"on_each_member's_sign": {"agree": 2, "disagree": 0}, "on_each_pair's_order": {"agree": 0, "disagree": 0, "too_close_to_tell": 1}, "mean_difference": 0.105, "mean_absolute_difference_as_percent_of_the_mean_size": 0.0, "mean_absolute_difference_in_changes_between_members_as_percent_of_their_mean_size": null}}}, {"quantity": "shift from free Hf(OiPr)4's O bonded to C and Hf, in eV", "methods_and_checks": ["Plane-wave PAW DFT in VASP 6.6.1, as the difference of total energies with and without a core hole, corrected on a surface for the hole's periodic images. Each functional takes the same structure, which r²SCAN+rVV10 in our DFT code relaxed, mostly from a learned potential's proposal. Each element's binding energies are tied to one measured line, so the functionals' agreement on their size shows little, and it's their changes between members that test them. The runs have a frozen core, and on our test molecules r²SCAN's 2p shifts of Al, Si, P and S were on average 6 to 7% larger than all-electron PySCF's, by up to 0.6 eV, and some metals' were off by as large a share or more. A small shift whose initial- and final-state parts nearly cancel can be off by a larger one. A member with unlike atoms of an element gives the sort that its note names. Unless the quantity names an element, that atom can be of another element from one member to the next, as the one that binds comes first. Outside metals each face has its own zero, its vacuum level, so a change of binding energy between faces includes that of their potentials, and spectra wouldn't show it as it stands. Members can differ in their site and coverage, and their own records have the known errors."], "members": [{"member": "amorphous Al₂O₃ with 7.2 OH per nm²", "note": "1s of O in Hf(OiPr)4, bonded to C and Hf, and to Al of the surface; counted from free Hf(OiPr)4's O bonded to C and Hf; its sort is unchecked against measurements", "r²SCAN": -0.12, "HSE06": -0.1, "PBEsol": -0.16}, {"member": "amorphous SiO₂ with 4.1 OH per nm²", "note": "1s of O in Hf(OiPr)4, bonded to C and Hf; counted from free Hf(OiPr)4's O bonded to C and Hf; its sort is unchecked against measurements", "r²SCAN": -0.06, "HSE06": -0.06, "PBEsol": -0.05}], "agreement": {"margin": 0.1, "all methods": {"on_each_member's_sign": {"agree": 0, "disagree": 0, "too_close_to_tell": 2}, "on_each_pair's_order": {"agree": 0, "disagree": 0, "too_close_to_tell": 1}}, "HSE06 against r²SCAN": {"on_each_member's_sign": {"agree": 0, "disagree": 0, "too_close_to_tell": 2}, "on_each_pair's_order": {"agree": 0, "disagree": 0, "too_close_to_tell": 1}, "mean_difference": 0.01, "mean_absolute_difference_as_percent_of_the_mean_size": null, "mean_absolute_difference_in_changes_between_members_as_percent_of_their_mean_size": null}, "PBEsol against r²SCAN": {"on_each_member's_sign": {"agree": 1, "disagree": 0, "too_close_to_tell": 1}, "on_each_pair's_order": {"agree": 0, "disagree": 0, "too_close_to_tell": 1}, "mean_difference": -0.015, "mean_absolute_difference_as_percent_of_the_mean_size": null, "mean_absolute_difference_in_changes_between_members_as_percent_of_their_mean_size": null}}}, {"quantity": "C 1s binding energy from the clean face's vacuum level, in eV", "methods_and_checks": ["Plane-wave PAW DFT in VASP 6.6.1, as the difference of total energies with and without a core hole, corrected on a surface for the hole's periodic images. Each functional takes the same structure, which r²SCAN+rVV10 in our DFT code relaxed, mostly from a learned potential's proposal. Each element's binding energies are tied to one measured line, so the functionals' agreement on their size shows little, and it's their changes between members that test them. The runs have a frozen core, and on our test molecules r²SCAN's 2p shifts of Al, Si, P and S were on average 6 to 7% larger than all-electron PySCF's, by up to 0.6 eV, and some metals' were off by as large a share or more. A small shift whose initial- and final-state parts nearly cancel can be off by a larger one. A member with unlike atoms of an element gives the sort that its note names. Unless the quantity names an element, that atom can be of another element from one member to the next, as the one that binds comes first. Outside metals each face has its own zero, its vacuum level, so a change of binding energy between faces includes that of their potentials, and spectra wouldn't show it as it stands. Members can differ in their site and coverage, and their own records have the known errors."], "members": [{"member": "amorphous Al₂O₃ with 7.2 OH per nm²", "note": "1s of C in Hf(OiPr)4, bonded to H, O and 2 C; its sort is unchecked against measurements", "r²SCAN": 290.97, "HSE06": 291.03, "PBEsol": 290.98}, {"member": "amorphous SiO₂ with 4.1 OH per nm²", "note": "1s of C in Hf(OiPr)4, bonded to H, O and 2 C; its sort is unchecked against measurements", "r²SCAN": 291.55, "HSE06": 291.6, "PBEsol": 291.57}], "agreement": {"margin": 0.1, "all methods": {"on_each_member's_sign": {"agree": 2, "disagree": 0}, "on_each_pair's_order": {"agree": 1, "disagree": 0}}, "HSE06 against r²SCAN": {"on_each_member's_sign": {"agree": 2, "disagree": 0}, "on_each_pair's_order": {"agree": 1, "disagree": 0}, "mean_difference": 0.055, "mean_absolute_difference_as_percent_of_the_mean_size": 0.0, "mean_absolute_difference_in_changes_between_members_as_percent_of_their_mean_size": 1.7}, "PBEsol against r²SCAN": {"on_each_member's_sign": {"agree": 2, "disagree": 0}, "on_each_pair's_order": {"agree": 1, "disagree": 0}, "mean_difference": 0.015, "mean_absolute_difference_as_percent_of_the_mean_size": 0.0, "mean_absolute_difference_in_changes_between_members_as_percent_of_their_mean_size": 1.7}}}, {"quantity": "shift from free Hf(OiPr)4's C bonded to H, O and 2 C, in eV", "methods_and_checks": ["Plane-wave PAW DFT in VASP 6.6.1, as the difference of total energies with and without a core hole, corrected on a surface for the hole's periodic images. Each functional takes the same structure, which r²SCAN+rVV10 in our DFT code relaxed, mostly from a learned potential's proposal. Each element's binding energies are tied to one measured line, so the functionals' agreement on their size shows little, and it's their changes between members that test them. The runs have a frozen core, and on our test molecules r²SCAN's 2p shifts of Al, Si, P and S were on average 6 to 7% larger than all-electron PySCF's, by up to 0.6 eV, and some metals' were off by as large a share or more. A small shift whose initial- and final-state parts nearly cancel can be off by a larger one. A member with unlike atoms of an element gives the sort that its note names. Unless the quantity names an element, that atom can be of another element from one member to the next, as the one that binds comes first. Outside metals each face has its own zero, its vacuum level, so a change of binding energy between faces includes that of their potentials, and spectra wouldn't show it as it stands. Members can differ in their site and coverage, and their own records have the known errors."], "members": [{"member": "amorphous Al₂O₃ with 7.2 OH per nm²", "note": "1s of C in Hf(OiPr)4, bonded to H, O and 2 C; counted from free Hf(OiPr)4's C bonded to H, O and 2 C; its sort is unchecked against measurements", "r²SCAN": -0.81, "HSE06": -0.81, "PBEsol": -0.84}, {"member": "amorphous SiO₂ with 4.1 OH per nm²", "note": "1s of C in Hf(OiPr)4, bonded to H, O and 2 C; counted from free Hf(OiPr)4's C bonded to H, O and 2 C; its sort is unchecked against measurements", "r²SCAN": -0.23, "HSE06": -0.24, "PBEsol": -0.25}], "agreement": {"margin": 0.1, "all methods": {"on_each_member's_sign": {"agree": 2, "disagree": 0}, "on_each_pair's_order": {"agree": 1, "disagree": 0}}, "HSE06 against r²SCAN": {"on_each_member's_sign": {"agree": 2, "disagree": 0}, "on_each_pair's_order": {"agree": 1, "disagree": 0}, "mean_difference": -0.005, "mean_absolute_difference_as_percent_of_the_mean_size": 1.0, "mean_absolute_difference_in_changes_between_members_as_percent_of_their_mean_size": 1.7}, "PBEsol against r²SCAN": {"on_each_member's_sign": {"agree": 2, "disagree": 0}, "on_each_pair's_order": {"agree": 1, "disagree": 0}, "mean_difference": -0.025, "mean_absolute_difference_as_percent_of_the_mean_size": 4.8, "mean_absolute_difference_in_changes_between_members_as_percent_of_their_mean_size": 1.7}}}, {"quantity": "shift from free Hf(OiPr)4's C bonded to 3 H and C, in eV", "methods_and_checks": ["Plane-wave PAW DFT in VASP 6.6.1, as the difference of total energies with and without a core hole, corrected on a surface for the hole's periodic images. Each functional takes the same structure, which r²SCAN+rVV10 in our DFT code relaxed, mostly from a learned potential's proposal. Each element's binding energies are tied to one measured line, so the functionals' agreement on their size shows little, and it's their changes between members that test them. The runs have a frozen core, and on our test molecules r²SCAN's 2p shifts of Al, Si, P and S were on average 6 to 7% larger than all-electron PySCF's, by up to 0.6 eV, and some metals' were off by as large a share or more. A small shift whose initial- and final-state parts nearly cancel can be off by a larger one. A member with unlike atoms of an element gives the sort that its note names. Unless the quantity names an element, that atom can be of another element from one member to the next, as the one that binds comes first. Outside metals each face has its own zero, its vacuum level, so a change of binding energy between faces includes that of their potentials, and spectra wouldn't show it as it stands. Members can differ in their site and coverage, and their own records have the known errors."], "members": [{"member": "amorphous Al₂O₃ with 7.2 OH per nm²", "note": "1s of C in Hf(OiPr)4, bonded to 3 H and C; counted from free Hf(OiPr)4's C bonded to 3 H and C; its sort is unchecked against measurements", "r²SCAN": -0.73, "HSE06": -0.72, "PBEsol": -0.78}, {"member": "amorphous SiO₂ with 4.1 OH per nm²", "note": "1s of C in Hf(OiPr)4, bonded to 3 H and C; counted from free Hf(OiPr)4's C bonded to 3 H and C; its sort is unchecked against measurements", "r²SCAN": -0.21, "HSE06": -0.21, "PBEsol": -0.23}], "agreement": {"margin": 0.1, "all methods": {"on_each_member's_sign": {"agree": 2, "disagree": 0}, "on_each_pair's_order": {"agree": 1, "disagree": 0}}, "HSE06 against r²SCAN": {"on_each_member's_sign": {"agree": 2, "disagree": 0}, "on_each_pair's_order": {"agree": 1, "disagree": 0}, "mean_difference": 0.005, "mean_absolute_difference_as_percent_of_the_mean_size": 1.1, "mean_absolute_difference_in_changes_between_members_as_percent_of_their_mean_size": 1.9}, "PBEsol against r²SCAN": {"on_each_member's_sign": {"agree": 2, "disagree": 0}, "on_each_pair's_order": {"agree": 1, "disagree": 0}, "mean_difference": -0.035, "mean_absolute_difference_as_percent_of_the_mean_size": 7.4, "mean_absolute_difference_in_changes_between_members_as_percent_of_their_mean_size": 5.8}}}, {"quantity": "shift from the substrate's own line, of a surface atom that the species has changed, in eV", "methods_and_checks": ["Plane-wave PAW DFT in VASP 6.6.1, as the difference of total energies with and without a core hole, corrected on a surface for the hole's periodic images. Each functional takes the same structure, which r²SCAN+rVV10 in our DFT code relaxed, mostly from a learned potential's proposal. Each element's binding energies are tied to one measured line, so the functionals' agreement on their size shows little, and it's their changes between members that test them. The runs have a frozen core, and on our test molecules r²SCAN's 2p shifts of Al, Si, P and S were on average 6 to 7% larger than all-electron PySCF's, by up to 0.6 eV, and some metals' were off by as large a share or more. A small shift whose initial- and final-state parts nearly cancel can be off by a larger one. A member with unlike atoms of an element gives the sort that its note names. Unless the quantity names an element, that atom can be of another element from one member to the next, as the one that binds comes first. Outside metals each face has its own zero, its vacuum level, so a change of binding energy between faces includes that of their potentials, and spectra wouldn't show it as it stands. Members can differ in their site and coverage, and their own records have the known errors."], "members": [{"member": "amorphous Al₂O₃ with 7.2 OH per nm²", "note": "1s of surface O bonded to H and 2 Al, and to Hf of the species; its sort is unchecked against measurements", "r²SCAN": 1.09, "HSE06": 1.12, "PBEsol": 1.05}, {"member": "amorphous SiO₂ with 4.1 OH per nm²", "note": "1s of surface O bonded to H and Si, and to Hf of the species; its sort is unchecked against measurements", "r²SCAN": 0.18, "HSE06": 0.23, "PBEsol": 0.16}], "agreement": {"margin": 0.1, "all methods": {"on_each_member's_sign": {"agree": 2, "disagree": 0}, "on_each_pair's_order": {"agree": 1, "disagree": 0}}, "HSE06 against r²SCAN": {"on_each_member's_sign": {"agree": 2, "disagree": 0}, "on_each_pair's_order": {"agree": 1, "disagree": 0}, "mean_difference": 0.04, "mean_absolute_difference_as_percent_of_the_mean_size": 6.3, "mean_absolute_difference_in_changes_between_members_as_percent_of_their_mean_size": 2.2}, "PBEsol against r²SCAN": {"on_each_member's_sign": {"agree": 2, "disagree": 0}, "on_each_pair's_order": {"agree": 1, "disagree": 0}, "mean_difference": -0.03, "mean_absolute_difference_as_percent_of_the_mean_size": 4.7, "mean_absolute_difference_in_changes_between_members_as_percent_of_their_mean_size": 2.2}}}]}